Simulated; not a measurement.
{"formula": "YZn5", "space_group": "P6/mmm", "property": "plasma frequency and Fermi velocity", "method": {"name": "r²SCAN", "program": "The DFT code and BoltzTraP2 26.3.1", "known_error": "In our tests on 28 metals, its plasma frequencies missed the measured ones by 13% in the median and were mostly too high, most of all in the magnets Fe and FeSn, at 1.7 and 2.6 times the measured."}, "notes": ["BoltzTraP2 interpolated the bands from 1478 irreducible k-points. The sums over the Fermi surface are at 300 K, without spin–orbit coupling. The plasma frequency is Drude's, unscreened. All electrons are taken to have one mean free path λ, which isn't calculated. Correlations that make electrons heavier are left out."], "caution": "The crystal's structure or ground state is in some doubt; see the notes after the results.", "structure": {"cell": {"a": 4.219, "c": 6.671}, "sites": [["Y", "1a", 0, 0, 0], ["Zn", "1b", 0, 0, 0.5], ["Zn", "4h", "1/3", "2/3", 0.2943]], "relaxed_in": "r²SCAN", "starting_structure": "a calculated one from the Alexandria database"}, "values": {"plasma_frequency_eV": 5.95, "rms_fermi_velocity_1e5_m_per_s": 7.86, "resistivity_times_mean_free_path_1e-16_ohm_m2": 11.5, "lowest_plasma_frequency_eV": 5.19, "highest_plasma_frequency_eV": 6.3, "resistivity_times_mean_free_path_along_best_axis_1e-16_ohm_m2": 10.4, "resistivity_times_mean_free_path_along_worst_axis_1e-16_ohm_m2": 14.5}, "ground_state": {"method": "r²SCAN", "program": "dft", "energy_above_hull_meV_per_atom": 65, "magnetic_order": "none"}, "notes_on_the_results": {"notes": ["The plasma frequency is 6.30 eV in the ab plane and 5.19 along c, with a root mean square of 5.95. On their own k-mesh, these sums have 0.38 states per eV and atom at the Fermi level.", "The resistivity times λ is 10.4 × 10⁻¹⁶ Ω m² in the ab plane and 14.5 along c, with a harmonic mean of 11.5.", "The remaining notes are on the crystal's structure and ground state.", "The crystal's relaxation began in space group C2/m with 6 atoms in the primitive cell, and ended within 0.03 Å of the higher symmetry of space group P6/mmm.", "The crystal lies 65 meV per atom above another structure of this formula, one from the Materials Project in space group P6/mmm too but with its atoms arranged differently."]}, "run_times": {"this_property": ["r²SCAN single point with band energies (6 atoms, 432 k-points, bands at 204 k-points): 23 s on 4 vCPUs (Intel Xeon).", "r²SCAN single point with band energies, 5 runs (6 atoms, 432 k-points): from 10 s (bands at 320 k-points) to 18 s (bands at 739 k-points) on 16 vCPUs (Intel Xeon), summing to 64 s.", "BoltzTraP2, band interpolation and Boltzmann transport, 3 runs (6 atoms, 5 bands): from 10 s (204 irreducible k-points) to 14 s (1,478 irreducible k-points) on 4 vCPUs (AMD EPYC), summing to 35 s.", "Together these used 21 vCPU-minutes."]}}